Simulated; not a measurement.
{"series": "The Hf–P system: Hall coefficients", "what_changes": "the structure, and the share of P where the formulas differ", "about": "These values are gathered from the members' own records, and the series may have further members that aren't given here. A pair of members is compared in the methods that have both. The methods disagree on it if two put it in opposite orders, each by more than any stated margin, and it's otherwise too close to tell if one is within that margin. Signs are counted likewise. A percentage is null where the mean size is within the margin. Agreement between methods doesn't show that they're right.", "quantities": [{"quantity": "the mean weak-field Hall coefficient at 295 K, for equal mean free paths, in 1e-10 m³/C", "methods_and_checks": ["Plane-wave PAW DFT, on perfect crystals at zero pressure, some of which may really be disordered, or stable only at another pressure or temperature. The main method is r²SCAN. Every method takes the main one's 0 K lattice. The transport is semiclassical, and the scattering isn't calculated: all states are assumed to have equal paths. The mean is a third of the Hall tensor's trace, and is negative for electrons. Our Hall coefficients missed their lab check, which was fixed beforehand for equal paths. In 15 nonmagnetic compounds at room temperature, two of them silicides and none an aluminide, the main method's differed from the measured ones by a median 59%, with one sign wrong, and 5 of 14 elements' signs were wrong too. For equal times the compounds' differed by 57%, with no sign wrong. With the phonons' own scattering they differed by 39%, with no sign wrong, in the 14 that gave a value. Most of the measurements are of films or were read off figures, and three doubtful ones were left out. Other studies of three of our worst misses, which we looked for only afterwards, differ from those used by up to tenfold and lie nearer to ours, so these figures may overstate our errors up to twofold."], "members": [{"member": "Hf3P2 (Pnma)", "r²SCAN": -10.8, "PBEsol": -8.72, "LAK": -12.2, "HSE06": -13.1, "r²SCAN with spin–orbit coupling": -13.7}, {"member": "HfP (P6_3/mmc)", "r²SCAN": -10.2, "PBEsol": -10.4, "LAK": -11.0, "HSE06": -12.2, "r²SCAN with spin–orbit coupling": -13.9}, {"member": "HfP2 (Pnma)", "note": "The mean Hall coefficient's sign depends on the scattering: r²SCAN's for equal paths is the opposite of that for equal times, and so may be wrong. In r²SCAN its bands' parts of the mean Hall coefficient for equal paths nearly cancel, so unequal scattering could change even its sign. In r²SCAN its ρλ differs 2.6-fold between directions, so a polycrystal's Hall coefficient can lie far from this mean.", "r²SCAN": -1.73, "PBEsol": -8.5, "LAK": 5.09, "HSE06": 6.08, "r²SCAN with spin–orbit coupling": -2.38}], "agreement": {"margin": 0.05, "all methods": {"on_each_member's_sign": {"agree": 2, "disagree": 1}, "on_each_pair's_order": {"agree": 2, "disagree": 1}}, "PBEsol against r²SCAN": {"on_each_member's_sign": {"agree": 3, "disagree": 0}, "on_each_pair's_order": {"agree": 2, "disagree": 1}, "mean_difference": -1.63, "mean_absolute_difference_as_percent_of_the_mean_size": 39.8, "mean_absolute_difference_in_changes_between_members_as_percent_of_their_mean_size": 97.6}, "LAK against r²SCAN": {"on_each_member's_sign": {"agree": 2, "disagree": 1}, "on_each_pair's_order": {"agree": 3, "disagree": 0}, "mean_difference": 1.54, "mean_absolute_difference_as_percent_of_the_mean_size": 39.7, "mean_absolute_difference_in_changes_between_members_as_percent_of_their_mean_size": 90.6}, "HSE06 against r²SCAN": {"on_each_member's_sign": {"agree": 2, "disagree": 1}, "on_each_pair's_order": {"agree": 3, "disagree": 0}, "mean_difference": 1.17, "mean_absolute_difference_as_percent_of_the_mean_size": 53.3, "mean_absolute_difference_in_changes_between_members_as_percent_of_their_mean_size": 111.5}, "r²SCAN with spin–orbit coupling against r²SCAN": {"on_each_member's_sign": {"agree": 3, "disagree": 0}, "on_each_pair's_order": {"agree": 2, "disagree": 1}, "mean_difference": -2.42, "mean_absolute_difference_as_percent_of_the_mean_size": 31.9, "mean_absolute_difference_in_changes_between_members_as_percent_of_their_mean_size": 33.6}}}, {"quantity": "the mean weak-field Hall coefficient at 295 K, for equal relaxation times, in 1e-10 m³/C", "methods_and_checks": ["Plane-wave PAW DFT, on perfect crystals at zero pressure, some of which may really be disordered, or stable only at another pressure or temperature. The main method is r²SCAN. Every method takes the main one's 0 K lattice. The transport is semiclassical, and the scattering isn't calculated: all states are assumed to have equal times. The mean is a third of the Hall tensor's trace, and is negative for electrons. Our Hall coefficients missed their lab check, which was fixed beforehand for equal paths. In 15 nonmagnetic compounds at room temperature, two of them silicides and none an aluminide, the main method's differed from the measured ones by a median 59%, with one sign wrong, and 5 of 14 elements' signs were wrong too. For equal times the compounds' differed by 57%, with no sign wrong. With the phonons' own scattering they differed by 39%, with no sign wrong, in the 14 that gave a value. Most of the measurements are of films or were read off figures, and three doubtful ones were left out. Other studies of three of our worst misses, which we looked for only afterwards, differ from those used by up to tenfold and lie nearer to ours, so these figures may overstate our errors up to twofold."], "members": [{"member": "Hf3P2 (Pnma)", "r²SCAN": -14.4, "PBEsol": -11.9, "LAK": -14.9, "HSE06": -15.2, "r²SCAN with spin–orbit coupling": -20.2}, {"member": "HfP (P6_3/mmc)", "r²SCAN": -14.2, "PBEsol": -15.6, "LAK": -13.9, "HSE06": -16.0, "r²SCAN with spin–orbit coupling": -13.5}, {"member": "HfP2 (Pnma)", "note": "The mean Hall coefficient's sign depends on the scattering: r²SCAN's for equal paths is the opposite of that for equal times, and so may be wrong. In r²SCAN its bands' parts of the mean Hall coefficient for equal paths nearly cancel, so unequal scattering could change even its sign. In r²SCAN its ρλ differs 2.6-fold between directions, so a polycrystal's Hall coefficient can lie far from this mean.", "r²SCAN": 5.97, "PBEsol": -2.65, "LAK": 8.94, "HSE06": 10.7, "r²SCAN with spin–orbit coupling": 6.79}], "agreement": {"margin": 0.05, "all methods": {"on_each_member's_sign": {"agree": 2, "disagree": 1}, "on_each_pair's_order": {"agree": 2, "disagree": 1}}, "PBEsol against r²SCAN": {"on_each_member's_sign": {"agree": 2, "disagree": 1}, "on_each_pair's_order": {"agree": 2, "disagree": 1}, "mean_difference": -2.51, "mean_absolute_difference_as_percent_of_the_mean_size": 36.2, "mean_absolute_difference_in_changes_between_members_as_percent_of_their_mean_size": 54.6}, "LAK against r²SCAN": {"on_each_member's_sign": {"agree": 3, "disagree": 0}, "on_each_pair's_order": {"agree": 3, "disagree": 0}, "mean_difference": 0.923, "mean_absolute_difference_as_percent_of_the_mean_size": 10.9, "mean_absolute_difference_in_changes_between_members_as_percent_of_their_mean_size": 17.0}, "HSE06 against r²SCAN": {"on_each_member's_sign": {"agree": 3, "disagree": 0}, "on_each_pair's_order": {"agree": 2, "disagree": 1}, "mean_difference": 0.71, "mean_absolute_difference_as_percent_of_the_mean_size": 21.2, "mean_absolute_difference_in_changes_between_members_as_percent_of_their_mean_size": 32.1}, "r²SCAN with spin–orbit coupling against r²SCAN": {"on_each_member's_sign": {"agree": 3, "disagree": 0}, "on_each_pair's_order": {"agree": 3, "disagree": 0}, "mean_difference": -1.43, "mean_absolute_difference_as_percent_of_the_mean_size": 21.2, "mean_absolute_difference_in_changes_between_members_as_percent_of_their_mean_size": 32.5}}}, {"quantity": "the transverse magnetoresistance at 295 K, in 10 T and for a path of 10 nm, in %", "methods_and_checks": ["Plane-wave PAW DFT, on perfect crystals at zero pressure, some of which may really be disordered, or stable only at another pressure or temperature. The main method is r²SCAN. Every method takes the main one's 0 K lattice. The transport is semiclassical, and the scattering isn't calculated: all states are assumed to have equal paths. It's a mean over three axes at right angles, and has no lab check."], "members": [{"member": "Hf3P2 (Pnma)", "r²SCAN": 3.1, "PBEsol": 3.3, "LAK": 2.8, "HSE06": 2.8, "r²SCAN with spin–orbit coupling": 3.0}, {"member": "HfP (P6_3/mmc)", "r²SCAN": 4.1, "PBEsol": 4.2, "LAK": 4.3, "HSE06": 4.6, "r²SCAN with spin–orbit coupling": 3.5}, {"member": "HfP2 (Pnma)", "r²SCAN": 2.9, "PBEsol": 2.7, "LAK": 3.3, "HSE06": 3.1, "r²SCAN with spin–orbit coupling": 2.9}], "agreement": {"margin": 0.01, "all methods": {"on_each_member's_sign": {"agree": 3, "disagree": 0}, "on_each_pair's_order": {"agree": 2, "disagree": 1}}, "PBEsol against r²SCAN": {"on_each_member's_sign": {"agree": 3, "disagree": 0}, "on_each_pair's_order": {"agree": 3, "disagree": 0}, "mean_difference": 0.0333, "mean_absolute_difference_as_percent_of_the_mean_size": 5.0, "mean_absolute_difference_in_changes_between_members_as_percent_of_their_mean_size": 33.3}, "LAK against r²SCAN": {"on_each_member's_sign": {"agree": 3, "disagree": 0}, "on_each_pair's_order": {"agree": 2, "disagree": 1}, "mean_difference": 0.1, "mean_absolute_difference_as_percent_of_the_mean_size": 8.9, "mean_absolute_difference_in_changes_between_members_as_percent_of_their_mean_size": 58.3}, "HSE06 against r²SCAN": {"on_each_member's_sign": {"agree": 3, "disagree": 0}, "on_each_pair's_order": {"agree": 2, "disagree": 1}, "mean_difference": 0.133, "mean_absolute_difference_as_percent_of_the_mean_size": 9.9, "mean_absolute_difference_in_changes_between_members_as_percent_of_their_mean_size": 66.7}, "r²SCAN with spin–orbit coupling against r²SCAN": {"on_each_member's_sign": {"agree": 3, "disagree": 0}, "on_each_pair's_order": {"agree": 3, "disagree": 0}, "mean_difference": -0.233, "mean_absolute_difference_as_percent_of_the_mean_size": 6.9, "mean_absolute_difference_in_changes_between_members_as_percent_of_their_mean_size": 50.0}}}]}